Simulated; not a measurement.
{"formula": "CuAu3Al2", "space_group": "Imma", "property": "Bader charges", "method": {"name": "r²SCAN, with Bader's analysis of the density", "program": "our DFT code", "known_error": "In our tests on over 100 crystals, our DFT code's and VASP's mean charges of an element differed by 0.01 e in the median, and by about 0.3 e at most, in perchlorates, where our DFT code's match a calculation with all the electrons."}, "notes": ["Sites are numbered by element in the order of the structure's list, and are given only where an element's atoms differ by 0.05 e or more.", "A Bader charge is not an oxidation state: in a salt it's usually smaller, and in an alloy it also counts how the atoms share the space.", "Our own script averages the atoms' charges, and gives any maximum of the density on a bond between two like atoms of a non-metal or metalloid to those atoms.", "Electrons between the atoms, as in an electride, count as an atom's unless the density has a maximum there.", "The values leave out spin–orbit coupling."], "values": {"mean_charges_e": {"Cu": 0.32, "Au": -1.38, "Al": 1.91}, "charges_of_unlike_sites_e": {"Au1": -1.49, "Au2": -1.33}, "mean_basin_volumes_Å3": {"Cu": 11.5, "Au": 22.7, "Al": 6.5}}, "structure": {"cell": {"a": 4.465, "b": 6.173, "c": 13.441}, "sites": [["Cu", "4e", 0, 0.25, 0.1693], ["Au", "4a", 0, 0, 0], ["Au", "8h", 0, 0.0045, 0.6657], ["Al", "4e", 0, 0.25, 0.4958], ["Al", "4e", 0, 0.25, 0.8332]], "relaxed_in": "r²SCAN", "starting_structure": "a calculated one from the Alexandria database"}, "ground_state": {"method": "r²SCAN", "program": "our DFT code", "energy_above_hull_meV_per_atom": 57, "magnetic_order": "none"}, "run_times": {"this_property": ["Our DFT code, r²SCAN single point with Bader charges (12 atoms, 480 k-points): 57 s on 4 vCPUs (Intel Xeon)."]}}